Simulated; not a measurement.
{"formula": "In3SbTe2", "space_group": "Immm", "property": "phonon-limited electrical resistivity", "method": {"name": "Harmonic phonons and their coupling to the electrons by linear response in r²SCAN, without spin–orbit coupling, and then the Boltzmann equation, whose result our own script scales to the converged plasma energy", "program": "dft", "known_error": "In our tests it gave 0.35 to 1.6 times the measured resistivities of 37 compounds, and typically 0.85 times."}, "notes": ["The mesh of phonons stands for a supercell 13 Å wide. The electrons' smearing of 0.4 eV, with which the phonons were calculated, can hide a weak charge-density wave. For the sums over the Fermi surface, the phonons and their coupling were interpolated onto a much denser mesh.", "The resistivity that is given without an axis is the inverse of the conductivity's mean over directions, the mean free path is a mean too, and the plasma energy a root mean square.", "In our tests on 20 superconductors, λ in r²SCAN was typically 1.5 times the value inferred from experiment."], "caution": "Some of these results are doubtful; see the notes after them.", "values": {"resistivity_300K_microohm_cm": 18, "resistivity_by_axis_300K_microohm_cm": {"a": 18, "b": 16, "c": 20}, "resistivity_rise_300K_percent_per_K": 0.34, "resistivity_77K_microohm_cm": 3.7, "resistivity_of_8nm_wire_along_best_of_three_axes_300K_microohm_cm": 27, "current_weighted_mean_free_path_300K_nm": 10, "drude_lifetime_300K_fs": 8.5, "electronic_thermal_conductivity_by_wiedemann_franz_300K_W_per_m_K": 41, "plasma_energy_eV": 5.7, "plasma_energy_by_axis_eV": {"a": 5.7, "b": 6.1, "c": 5.3}, "root_mean_square_fermi_speed_1e6_m_per_s": 1.15, "states_of_both_spins_at_fermi_level_per_eV_per_atom": 0.28, "electron_phonon_coupling_lambda": 0.44, "transport_electron_phonon_coupling": 0.49, "phonon_energy_below_which_half_of_the_transport_coupling_lies_meV": 10, "phonon_energy_below_which_half_of_the_resistivity_at_77K_lies_meV": 10}, "structure": {"cell": {"a": 4.344, "b": 6.1, "c": 13.062}, "sites": [["In", "2a", 0, 0, 0], ["In", "4i", 0, 0, 0.3413], ["Sb", "2d", 0.5, 0, 0.5], ["Te", "4j", 0.5, 0, 0.1718]], "relaxed_in": "r²SCAN+rVV10", "starting_structure": "a calculated one from the Materials Project"}, "ground_state": {"method": "r²SCAN+rVV10", "program": "dft", "energy_above_hull_meV_per_atom": 43, "magnetic_order": "none"}, "notes_on_the_results": {"notes": ["The values aren't for the structure given, but for the one to which it relaxes again in r²SCAN without dispersion forces, where its volume is 1.9% larger.", "In μΩ cm, the resistivity is 1207 times the transport coupling, λ_tr, over the square of the plasma energy in eV, times 0.99 for how fully 300 K excites the phonons, and times 0.99 for the rest: the current favours the states that scatter least, and the bands change within kT of the Fermi level. The rise with temperature and the value at 77 K are by Ziman's formula, which at 77 K lay 10 to 80% above the full Boltzmann equation in our tests.", "The wire is a square one along b, the best of three directions at right angles, whose walls scatter every electron diffusely. Wires in other directions may differ: in our two tests on cubic metals, they gave up to 7% more in NiAl, and about twice as much in ReO₃.", "The mean free path isn't scaled to the converged plasma energy, and its convergence with the mesh for the Fermi surface wasn't checked. With an eighth of the points on the mesh for the Fermi surface, the resistivity comes out within 1%, and the wire's differs by 1%. The full mesh's density of states is within 3% of the converged one. The phonons' own mesh wasn't refined. The phonons were calculated directly at none of the wavevectors that would double the primitive cell, so an instability there could be missed.", "The remaining notes are on the crystal's structure and ground state.", "Learned potentials relaxed some other structures of this formula and put them higher, and DFT didn't calculate them, so one may still be lower."]}, "run_times": {"this_property": ["r²SCAN single point, 2 runs (6 atoms): 3 s (48 k-points) and 15 s (480 k-points) on 4 vCPUs (Intel Xeon).", "r²SCAN relaxation, 2 runs (6 atoms): 21 s (240 k-points, 5 steps) and 23 s (480 k-points, 4 steps) on 4 vCPUs (Intel Xeon Platinum 8488C).", "r²SCAN DFPT electron–phonon coupling with its ground state, Boltzmann resistivity and Eliashberg equations (6 atoms, 243 k-points, 9-point q-mesh, 4,608-point fine k- and q-mesh): 28 min on 60 vCPUs (Intel Xeon).", "Together these used 28 vCPU-hours."]}}